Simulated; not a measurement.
{"formula": "Rb3La2NpS6", "space_group": "C2/m", "property": "relaxed structure and formation energy", "method": {"name": "r²SCAN+rVV10", "program": "dft", "known_error": "On compounds of Pa to Cm in our tests, with or without rVV10, it missed over 50 measured formation enthalpies by 0.07 to 0.08 eV per atom and 147 volumes by 2.2% on average."}, "notes": ["A learned potential took the relaxation's first steps, and DFT finished it. No distortion of lower symmetry was looked for, except any that an order of spins or orbitals brings, so the crystal may be unstable against one.", "The values with spin–orbit coupling rest on a further run, with no atom moved and the spins started along c. All the others leave it out. With Pa to Cm we haven't tested the coupling's effect on the formation energy against measurement, and it can differ much between functionals and between programs.", "The hull is built from a list of measured and predicted phases of these elements, in the same method. Most of those were relaxed by a learned potential and then loosely by DFT, which in a few left the potential's cell as it was.", "In our tests the cohesive energies of Th to Cm missed by up to 1 eV per atom.", "A label such as Rb1 counts that element's sites, in the structure's order.", "The formation energy is relative to bcc Rb, double hcp La, α-Np and orthorhombic S₈.", "Our list of phases has no other structure of this formula, so none was compared.", "A partly filled 5f shell has several states in r²SCAN, and a calculation can end in one that is up to 0.1 eV per atom above the lowest, with another gap and another ranking of the magnetic orders.", "The moments on neptunium are the spins alone, without the orbital moment, which opposes the spin and is usually as large or larger. The real moments on neptunium, and their order, may be quite different, or they may vanish.", "Neptunium has no stable isotope, so this crystal is radioactive.", "With spin–orbit coupling a gap in r²SCAN+rVV10 is usually too narrow, so it needn't be nearer the real one than the gap without.", "r²SCAN+rVV10 can choose the wrong magnetic order, or give one to a crystal that really has none."], "caution": "Some of these results are doubtful; see the notes after them.", "values": {"formation_energy_eV_per_atom": -2.102, "energy_above_hull_meV_per_atom": 0, "cohesive_energy_eV_per_atom": 4.96, "band_gap_eV": 1.28, "gap_is_direct": false, "least_direct_gap_eV": 1.3, "density_g_per_cm3": 4.47, "volume_Å3_per_atom": 29.81, "magnetic_order": "antiferromagnetic", "kind_of_order_is_decided_in_this_method": false, "net_moment_μB_per_formula_unit": 0.0, "formation_energy_with_spin_orbit_eV_per_atom": -2.086, "band_gap_with_spin_orbit_eV": 1.05, "dimensions_of_bonding": 3, "is_polar": false, "nearest_neighbours_Å": {"Np–S": 2.85, "La–S": 2.9, "Rb–S": 3.34}, "neighbours": {"Rb1": "6 S (4 at 3.34 and 2 at 3.38 Å) [RbS₆ octahedron, angles 77 to 103°]", "Rb2": "6 S (4 at 3.34 and 2 at 3.38 Å) [RbS₆ octahedron, angles 77 to 102°]", "La": "6 S (2 at 2.90, 2 at 2.91 and 2 at 2.92 Å) [LaS₆ octahedron, angles 83 to 95°]", "Np": "6 S at 2.85 Å [NpS₆ octahedron, angles 86 to 94°]", "S1": "1 Np at 2.85 Å, 2 La at 2.91 Å and 3 Rb (2 at 3.34 and 1 at 3.38 Å)", "S2": "1 Np at 2.85 Å, 2 La at 2.90 and 2.92 Å and 3 Rb (2 at 3.34 and 1 at 3.38 Å)"}, "lowest_mixture_of_other_formulas": [{"formula": "RbLaS2", "space_group": "R-3m", "share_of_atoms": 0.667, "formation_energy_eV_per_atom": -2.191, "structure_is_from": "the Materials Project"}, {"formula": "RbNpS2", "space_group": "R-3m", "share_of_atoms": 0.333, "formation_energy_eV_per_atom": -1.922, "structure_is_from": "Alexandria"}], "energy_above_that_mixture_meV_per_atom": 0}, "structure": {"cell": {"a": 7.369, "b": 12.766, "c": 7.992, "beta": 107.87}, "sites": [["Rb", "2a", 0, 0, 0], ["Rb", "4g", 0, 0.3322, 0], ["La", "4h", 0, 0.1661, 0.5], ["Np", "2d", 0, 0.5, 0.5], ["S", "4i", 0.2396, 0, 0.7004], ["S", "8j", 0.2305, 0.3365, 0.6997]], "relaxed_in": "r²SCAN+rVV10", "before_relaxation": {"source": "a calculated one from the Alexandria database", "space_group": "C2/m", "cell": {"a": 7.4, "b": 12.817, "c": 8.068, "beta": 107.82}, "sites": [["Rb", "2a", 0, 0, 0], ["Rb", "4g", 0, 0.3322, 0], ["La", "4h", 0, 0.1665, 0.5], ["Np", "2d", 0, 0.5, 0.5], ["S", "4i", 0.2406, 0, 0.6957], ["S", "8j", 0.2276, 0.3376, 0.6955]]}}, "notes_on_the_results": {"notes": ["Through its 6 S, La shares edges with 3 La and 3 Np. Through its 6 S, Np shares edges with 6 La. That count leaves out Rb.", "The magnetic order is undecided, since the orders that were compared may have ended in different structures or states.", "Its gap is called direct or indirect in the zone of the magnetic cell, which is twice as large as the crystal's primitive cell and folds its bands. r²SCAN puts the filled 5f levels of neptunium too high and the empty ones too low, so the real gap may be much wider than r²SCAN's."]}, "run_times": {"relaxation_and_ground_state": ["The learned potential PET-OMat, first guess at the structure, which DFT may not use (12 atoms): 9 s on 4 vCPUs (AMD EPYC).", "r²SCAN+rVV10 single point, 6 runs (12 atoms, spin-polarised): from 32 s (24 k-points, light settings) to 2.8 min (30 k-points) on 4 vCPUs, summing to 6.1 min.", "r²SCAN+rVV10 single point, 8 runs (spin-polarised): from 18 s (24 atoms, 12 k-points, light settings) to 26 min (24 atoms, 72 k-points) on 16 vCPUs, summing to 32 min.", "r²SCAN+rVV10 relaxation (12 atoms, 30 k-points, spin-polarised, 6 steps): 2.9 min on 16 vCPUs (Intel Xeon).", "r²SCAN+rVV10 single point with band energies, 3 runs (24 atoms, spin-polarised): from 7.5 min (12 k-points, bands at 12 k-points) to 18 min (72 k-points, bands at 59 k-points) on 16 vCPUs, summing to 38 min.", "r²SCAN+rVV10+SOC single point with band energies, 2 runs (24 atoms, 12 k-points): 13 min (bands at 12 k-points) and 46 min (with a search for the band edges over many further k-points) on 16 vCPUs (AMD EPYC).", "Together these used 36 vCPU-hours."]}}